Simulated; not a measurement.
{"formula": "Bi12SiO20", "space_group": "I23", "property": "the elastic constants, and the bulk, shear and Young's moduli", "method": {"name": "small strains, starting from the crystal as relaxed in PBE", "program": "our DFT code", "run_in": "PBE", "as_run": ["Our DFT code strained the relaxed crystal, in PBE."], "in_general": "The cell is strained slightly along each independent direction, its atoms are relaxed, and the elastic constants are read from the stresses, in the ground state's own method and magnetic order. The moduli are Hill's means for a dense polycrystal at 0 K. They say how a perfect crystal gives at first, and nothing of when it yields or breaks. Our DFT code, VASP or ABINIT gives the forces and stresses, and our own scripts fit the constants to them. Outside our DFT code they also relax the atoms, and they correct VASP's stress for its cutoff."}, "notes": ["Our DFT code strained the relaxed crystal, in PBE."], "structure": {"cell": {"a": 10.28}, "sites": [["Bi", "24f", 0.0164, 0.177, 0.3172], ["Si", "2a", 0, 0, 0], ["O", "8c", 0.1975, 0.1975, 0.1975], ["O", "8c", 0.4062, 0.4062, 0.4062], ["O", "24f", 0.0126, 0.3678, 0.7495]], "relaxed_in": "PBE", "starting_structure": "a measured one from the Crystallography Open Database"}, "values": {"bulk_modulus_in_GPa": 51, "shear_modulus_in_GPa": 25, "Young's_modulus_in_GPa": 65}, "notes_on_the_results": {"notes": ["Elastic constants in GPa (atoms relaxed under strains of about 1%): C₁₁ = 104, C₁₂ = 24.7, C₄₄ = 18.5.", "A polycrystal, by Hill's mean: bulk modulus 51.0 GPa, shear modulus 25.2 GPa, Young's modulus 65.0 GPa, Poisson's ratio 0.29."]}, "run_times": {"this_calculation": ["Our DFT code, PBE relaxation in a fixed cell for the elastic constants, 3 runs (33 atoms, 32 k-points): from 8 s (1 step) to 74 s (9 steps) on 16 vCPUs, summing to 2.3 min."]}}